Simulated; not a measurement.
{"formula": "Cs2SnGe3O9", "space_group": "P6_3/m", "property": "orbital make-up of the electronic states", "method": {"name": "r²SCAN, with Löwdin's projections of the states", "program": "our DFT code", "known_error": "In our tests on 61 crystals, our DFT code and VASP agreed within 0.05 eV on a centre and 1 point on a share nine times in ten, but another choice of orbitals often changes a share by 10 to 60% of itself, and typically moves a centre by 0.1 eV, or by 0.3 for an early metal's d and 0.7 for a metal's p."}, "notes": ["Our DFT code projects the states on free atoms' orbitals, made orthogonal by Löwdin's method, and our own script averages over energy, so counts and shares are approximate.", "A shell's centre is the mean energy of the middle 80% of its filled states, over all its element's atoms, and its marks are the means around their 10% and 90% points. Its count includes its share of the bonds, so a formally empty shell has one too.", "What a shell has below the lowest energy that is counted, as in the 2s bands of N, O and F, is left out, so its count can be short.", "Energies are from the valence-band top, and states are counted down to −12 eV, or −17 for Cs 5p, Sn 5s and Ge 4s. A shell may have gaps between its marks, so its centre is a mean and needn't be a level. Weight in a distant band can pull a mark far out, and the centre too.", "The shares of the highest filled and the lowest empty state are means over any states that are degenerate with them. Those within 0.3 eV can differ, since a flatter band nearby can outweigh that state.", "The empty d shell of Cs isn't projected on, so the other atoms' shares take in part of that weight.", "These states are calculated without spin–orbit coupling, which would split Cs 5p and Sn 5p.", "The remaining notes are on the crystal's structure and ground state.", "The gap in r²SCAN is typically 20 to 30% too narrow, by our tests."], "caution": "Some of these results are doubtful; see the notes after them.", "structure": {"cell": {"a": 7.316, "c": 10.511}, "sites": [["Cs", "4f", "1/3", "2/3", 0.0592], ["Sn", "2b", 0, 0, 0], ["Ge", "6h", 0.3742, 0.2336, 0.25], ["O", "6h", 0.4951, 0.076, 0.25], ["O", "12i", 0.031, 0.2466, 0.6088]], "relaxed_in": "r²SCAN", "starting_structure": "a measured one from the Crystallography Open Database"}, "values": {"filled_shells": {"Cs 5p": {"electrons_per_atom": 5.9, "centre_eV": -5.89, "lower_mark_eV": -6.3, "upper_mark_eV": -4.7}, "Sn 5s": {"electrons_per_atom": 0.6, "centre_eV": -6.57, "lower_mark_eV": -8.4, "upper_mark_eV": -3.8}, "Sn 5p": {"electrons_per_atom": 0.9, "centre_eV": -3.89, "lower_mark_eV": -6.3, "upper_mark_eV": -1.6}, "Ge 4s": {"electrons_per_atom": 0.5, "centre_eV": -7.22, "lower_mark_eV": -9.7, "upper_mark_eV": -4.3}, "Ge 4p": {"electrons_per_atom": 1.0, "centre_eV": -3.91, "lower_mark_eV": -6.3, "upper_mark_eV": -1.6}, "O 2p": {"electrons_per_atom": 5.1, "centre_eV": -2.0, "lower_mark_eV": -5.7, "upper_mark_eV": -0.4}}, "shares_within_0.3_eV_of_the_valence_band_top_percent": {"O 2p": 97, "the rest": 2}, "shares_within_0.3_eV_of_the_conduction_band_bottom_percent": {"Ge 4s": 21, "O 2p": 16, "Sn 5s": 13, "Ge 4p": 1, "the rest": 49}, "shares_of_the_highest_filled_state_percent": {"O 2p": 98, "the rest": 1}, "shares_of_the_lowest_empty_state_percent": {"Ge 4s": 20, "O 2p": 14, "Sn 5s": 13, "the rest": 53}}, "ground_state": {"method": "r²SCAN", "program": "our DFT code", "energy_above_hull_meV_per_atom": 0, "magnetic_order": "none"}, "notes_on_the_results": {"notes": ["The highest energy at which Cs 5p holds most of the states is −5.53 eV, with no empty range between that and the next filled states.", "The rest of the states lies in shells that aren't named, such as most elements' outer s, or in no orbital, as between the atoms. At the conduction-band bottom it is so large that the named shells are a poor description. Most metals' empty p shells aren't projected on, so their neighbours' counts and shares take in part of that weight."]}, "run_times": {"this_property": ["Our DFT code, r²SCAN single point with density of states (30 atoms, 48 k-points, 486-point k-mesh for the density of states): 57 s on 16 vCPUs (AMD EPYC)."]}}